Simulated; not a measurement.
{"formula": "V5S8", "space_group": "P312", "property": "electric field gradients and quadrupole couplings", "method": {"name": "r²SCAN+rVV10", "program": "dft", "known_error": "In our tests on 74 crystals, none a known magnet or with a U, 83 quadrupole couplings lay typically 10% from the measured ones, but small ones can be far off, and in four salts with nearly degenerate d orbitals Fe's Mössbauer splittings were mostly 1.6 to 3 times too large."}, "notes": ["The gradients are for atoms at rest. Vzz is the tensor's principal value of largest size. A coupling is the size of eQVzz/h, for the isotope's tabulated quadrupole moment Q (Stone, IAEA, INDC(NDS)-0833, 2021). A site's number counts its element's sites in the structure's order.", "The remaining notes are on the crystal's structure and ground state.", "Without a U, r²SCAN+rVV10 can turn an insulating sulfide or selenide with moments into a metal, as r²SCAN did GaV₄S₈ in our tests, though most such metals had no gap in HSE06 either.", "r²SCAN+rVV10 can give a metal moments that are too large, or that the real one lacks, and can choose the wrong order.", "r²SCAN's large moments on V made several metals' volumes over 5% too large in our tests."], "caution": "Some of these results are doubtful; see the notes after them.", "values": {"sites": {"V1": {"Vzz_1e21_V_per_m2": 1.77, "asymmetry": 0.31, "Vzz_axis": "along c", "isotope": "51V", "quadrupole_coupling_size_MHz": 2.22, "highest_NQR_line_MHz": 0.472}, "V2": {"Vzz_1e21_V_per_m2": -2.98, "asymmetry": 0.12, "Vzz_axis": "along c", "isotope": "51V", "quadrupole_coupling_size_MHz": 3.75, "highest_NQR_line_MHz": 0.803}, "V3": {"Vzz_1e21_V_per_m2": -3.7, "asymmetry": 0.37, "Vzz_axis": "along c", "isotope": "51V", "quadrupole_coupling_size_MHz": 4.66, "highest_NQR_line_MHz": 0.984}, "V4": {"Vzz_1e21_V_per_m2": -2.97, "asymmetry": 0.15, "Vzz_axis": "along c", "isotope": "51V", "quadrupole_coupling_size_MHz": 3.74, "highest_NQR_line_MHz": 0.8}, "V5": {"Vzz_1e21_V_per_m2": 1.9, "asymmetry": 0.17, "Vzz_axis": "along c", "isotope": "51V", "quadrupole_coupling_size_MHz": 2.39, "highest_NQR_line_MHz": 0.51}, "V6": {"Vzz_1e21_V_per_m2": -4.83, "asymmetry": 0.33, "Vzz_axis": "along c", "isotope": "51V", "quadrupole_coupling_size_MHz": 6.07, "highest_NQR_line_MHz": 1.29}, "V7": {"Vzz_1e21_V_per_m2": -2.7, "asymmetry": 0.07, "Vzz_axis": "along c", "isotope": "51V", "quadrupole_coupling_size_MHz": 3.39, "highest_NQR_line_MHz": 0.727}, "V8": {"Vzz_1e21_V_per_m2": -3.69, "asymmetry": 0.38, "Vzz_axis": "along c", "isotope": "51V", "quadrupole_coupling_size_MHz": 4.65, "highest_NQR_line_MHz": 0.981}, "S1": {"Vzz_1e21_V_per_m2": 1.8, "asymmetry": 0.54, "isotope": "33S", "quadrupole_coupling_size_MHz": 3.02, "highest_NQR_line_MHz": 1.58}, "S2": {"Vzz_1e21_V_per_m2": -4.04, "asymmetry": 0.19, "isotope": "33S", "quadrupole_coupling_size_MHz": 6.79, "highest_NQR_line_MHz": 3.41}, "S3": {"Vzz_1e21_V_per_m2": 2.0, "asymmetry": 0.74, "isotope": "33S", "quadrupole_coupling_size_MHz": 3.36, "highest_NQR_line_MHz": 1.83}, "S4": {"Vzz_1e21_V_per_m2": 2.02, "asymmetry": 0.83, "isotope": "33S", "quadrupole_coupling_size_MHz": 3.39, "highest_NQR_line_MHz": 1.88}}}, "structure": {"cell": {"a": 5.543, "c": 23.675}, "sites": [["V", "1a", 0, 0, 0], ["V", "2g", 0, 0, 0.126], ["V", "2g", 0, 0, 0.3775], ["V", "2h", "1/3", "2/3", 0.1251], ["V", "2h", "1/3", "2/3", 0.2512], ["V", "2h", "1/3", "2/3", 0.3778], ["V", "2i", "2/3", "1/3", 0.1255], ["V", "2i", "2/3", "1/3", 0.3775], ["S", "6l", 0.0013, 0.3345, 0.6845], ["S", "6l", 0.3333, -0.0012, 0.5614], ["S", "6l", 0.3344, 0.0008, 0.064], ["S", "6l", 0.3343, 0.0014, 0.1871]], "relaxed_in": "r²SCAN+rVV10", "starting_structure": "a guess, made by putting other elements into another crystal's structure, and relaxing or resizing it with learned potentials"}, "ground_state": {"method": "r²SCAN+rVV10", "program": "dft", "energy_above_hull_meV_per_atom": 29, "magnetic_order": "antiferromagnetic", "kind_of_order_is_decided_in_this_method": false}, "notes_on_the_results": {"notes": ["By Löwdin's projections, V3's d orbitals hold 3.88 electrons, and dxy + dx²−y² − (dxz + dyz)/2 − dz² is −0.03, with z along the axis of Vzz; V6's d orbitals hold 3.89 electrons, and dxy + dx²−y² − (dxz + dyz)/2 − dz² is −0.14, with z along the axis of Vzz; V8's d orbitals hold 3.88 electrons, and dxy + dx²−y² − (dxz + dyz)/2 − dz² is −0.03, with z along the axis of Vzz. These counts move charge from anions to cations, so they compare only between sites with like neighbours, and to about 0.03 electron. A positive imbalance makes Vzz more positive, but uneven p orbitals, which aren't counted, often outweigh it.", "At S1, S2, S3 and S4, a coarser mesh of k-points may change the gradient by up to a quarter, or by 0.04 × 10²¹ V/m² where it is small.", "The gradients are those of the magnetic state, whose order, uneven filling of the orbitals or slight distortion can give a site a gradient or an asymmetry that the structure's symmetry forbids. Where it makes a site's atoms differ, the largest is given. Vzz runs from +1.74 to +1.80 at S1 and from −4.04 to −3.88 at S2. An NQR line leaves out the hyperfine field of that order, which would split it.", "Where the asymmetry is near 1, Vzz's sign and axis say little.", "The remaining notes are on the crystal's structure and ground state.", "The crystal lies 29 meV per atom above another structure of this formula, one from the Materials Project in space group C2/m.", "The magnetic order is undecided, since the lowest states are too close to rank with confidence.", "In its magnetic order, a distortion shifts atoms by up to 0.02 Å, which is averaged out in the structure that is given."]}, "run_times": {"this_property": ["r²SCAN+rVV10 single point with electric field gradients, 2 runs (78 atoms, spin-polarised): 22 min (48 k-points) and 2.0 h (100 k-points) on 16 vCPUs.", "r²SCAN+rVV10 single point (78 atoms, 96 k-points, spin-polarised): 2.6 h on 16 vCPUs (AMD EPYC).", "Together these used 79 vCPU-hours."]}}